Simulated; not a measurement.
{"formula": "Cu2NiF6", "space_group": "C2/c", "property": "orbital make-up of the electronic states", "method": {"name": "r²SCAN+U (U = 3 eV on Cu and 2.4 eV on Ni), with Löwdin's projections of the states", "program": "our DFT code", "known_error": "In our tests on eleven compounds of Cr to Ni, VASP's U, which acts on other orbitals than our DFT code's, gave the d states 1 to 9 points more of the valence edge, in one made the lowest empty state another band's, and moved the d states' centre up by up to 0.4 eV and the anion's p down by up to 0.6 in the five where those were compared, while another choice of orbitals often changes a share by 10 to 60% of itself."}, "notes": ["Our DFT code projects the states on free atoms' orbitals, made orthogonal by Löwdin's method, and our own script averages over energy, so counts and shares are approximate.", "A shell's centre is the mean energy of the middle 80% of its filled states, over all its element's atoms, and its marks are the means around their 10% and 90% points. Its count includes its share of the bonds, so a formally empty shell has one too.", "What a shell has below the lowest energy that is counted, as in the 2s bands of N, O and F, is left out, so its count can be short.", "Energies are from the valence-band top, and states are counted down to −12 eV. A shell may have gaps between its marks, so its centre is a mean and needn't be a level. Weight in a distant band can pull a mark far out, and the centre too.", "The U lowers the filled states of the shell that it acts on and raises the empty ones, so these figures depend on its size.", "The shares of the highest filled and the lowest empty state are means over any states that are degenerate with them. Those within 0.3 eV can differ, since a flatter band nearby can outweigh that state.", "The rest of the states lies in shells that aren't named, such as most elements' outer s, or in no orbital, as between the atoms. Most metals' empty p shells aren't projected on, so their neighbours' counts and shares take in part of that weight.", "The remaining notes are on the crystal's structure and ground state.", "In our tests on five chlorides and bromides, the gap in r²SCAN with a U was up to 1.5 eV too narrow. We have tested no fluoride, whose gap may be several eV too narrow.", "r²SCAN+U can choose the wrong magnetic order, or give one to a crystal that really has none.", "Where Cu is beyond divalent, the gap and the moments can be false: r²SCAN with a U gave both to LaCuO₃, whose films are paramagnetic metals (Wang et al., arXiv:2504.07369, 2025)."], "caution": "The crystal's structure or ground state is in some doubt; see the notes after the results.", "values": {"filled_shells": {"Cu 3d": {"electrons_per_atom": 9.1, "centre_eV": -2.81, "lower_mark_eV": -5.3, "upper_mark_eV": -1.0}, "Ni 3d": {"electrons_per_atom": 8.1, "centre_eV": -1.49, "lower_mark_eV": -4.6, "upper_mark_eV": -0.1}, "F 2p": {"electrons_per_atom": 5.7, "centre_eV": -2.91, "lower_mark_eV": -5.2, "upper_mark_eV": -0.7}}, "shares_within_0.3_eV_of_the_valence_band_top_percent": {"Ni 3d": 60, "F 2p": 33, "Cu 3d": 6, "the rest": 1}, "shares_within_0.3_eV_of_the_conduction_band_bottom_percent": {"Cu 3d": 76, "F 2p": 20, "Ni 3d": 1, "the rest": 3}, "shares_of_the_highest_filled_state_percent": {"Ni 3d": 59, "F 2p": 34, "Cu 3d": 6, "the rest": 1}, "shares_of_the_lowest_empty_state_percent": {"Cu 3d": 77, "F 2p": 15, "Ni 3d": 1, "the rest": 7}}, "structure": {"cell": {"a": 8.7, "b": 10.117, "c": 4.937, "beta": 109.18}, "sites": [["Cu", "8f", 0.1394, 0.1002, 0.1083], ["Ni", "4e", 0, 0.4106, 0.25], ["F", "8f", 0.099, 0.0879, 0.5707], ["F", "8f", 0.1371, 0.4391, 0.6635], ["F", "8f", 0.137, 0.281, 0.143]], "relaxed_in": "r²SCAN+U (U = 3 eV on Cu and 2.4 eV on Ni)", "starting_structure": "a calculated one from the Alexandria database"}, "ground_state": {"method": "r²SCAN+U", "program": "our DFT code", "energy_above_hull_meV_per_atom": 88, "magnetic_order": "antiferromagnetic"}, "notes_on_the_results": {"notes": ["The remaining notes are on the crystal's structure and ground state.", "The electrons with a U may settle in several states, and this is the lowest that a search found in this cell."]}, "run_times": {"this_property": ["Our DFT code, r²SCAN+U single point with density of states (18 atoms, 96 k-points, 972-point k-mesh for the density of states, spin-polarised): 2.7 min on 16 vCPUs (AMD EPYC)."]}}